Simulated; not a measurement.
{"formula": "AgAu3Sn3", "space_group": "R-3", "property": "relaxed structure and formation energy", "method": {"name": "r²SCAN", "program": "dft", "known_error": "On alloys and other crystals with few anions or none in our tests, it missed measured formation enthalpies by 0.05 eV per atom and volumes by 1.5% on average. Its competing phases and elements may have used any of our builds. Put on one zero, their energies agreed within 0.13 meV per atom in nine of ten, but about one magnetic run in fifty ended in another state."}, "notes": ["A learned potential took the relaxation's first steps, and DFT finished it. No distortion of lower symmetry was looked for, except any that an order of spins or orbitals brings, so the crystal may be unstable against one.", "The values with spin–orbit coupling rest on a further run, with no atom moved. All the others leave it out.", "The hull is built from a list of measured and predicted phases of these elements, in the same method. Most of those were relaxed by a learned potential and then loosely by DFT, which in a few left the potential's cell as it was.", "In our tests the cohesive energies of 22 transition metals missed by 0.4 eV per atom on average, and a compound carries its elements' errors in proportion.", "The states at the Fermi level are averaged over about 0.1 eV.", "The formation energy is relative to fcc Ag, fcc Au and grey Sn.", "Our list of phases has no other structure of this formula, so none was compared.", "r²SCAN puts grey tin, the reference for Sn, about 0.1 eV per atom too far below white tin, the metal (against the real difference in Mehl et al., arXiv:2010.07168). So a metal's formation energy can be about 0.1 eV too high for each Sn atom, as our fit to measured intermetallics also finds, with a wide scatter. That changes its energy above the hull only where elemental Sn is a competing phase."], "structure": {"cell": {"a": 8.127, "c": 17.373}, "sites": [["Ag", "6c", 0, 0, 0.1621], ["Au", "18f", 0.0099, 0.3632, 0.4256], ["Sn", "18f", 0.0085, 0.308, 0.5946]], "relaxed_in": "r²SCAN", "before_relaxation": {"source": "a calculated one from the Alexandria database", "space_group": "R-3", "cell": {"a": 8.242, "c": 17.572}, "sites": [["Ag", "6c", 0, 0, 0.1648], ["Au", "18f", 0.0045, 0.3517, 0.4267], ["Sn", "18f", 0.0041, 0.3153, 0.5944]]}}, "values": {"formation_energy_eV_per_atom": -0.055, "energy_above_hull_meV_per_atom": 59, "cohesive_energy_eV_per_atom": 3.33, "band_gap_eV": 0.0, "states_at_fermi_level_per_eV_per_atom": 0.34, "unenhanced_sommerfeld_coefficient_mJ_per_K2_per_mol_of_atoms": 0.8, "density_g_per_cm3": 10.58, "volume_Å3_per_atom": 23.66, "magnetic_order": "none", "formation_energy_with_spin_orbit_eV_per_atom": -0.056, "band_gap_with_spin_orbit_eV": 0.0, "states_at_fermi_level_with_spin_orbit_per_eV_per_atom": 0.33, "dimensions_of_bonding": 3, "is_polar": false, "nearest_neighbours_Å": {"Au–Sn": 2.74, "Ag–Au": 2.9}, "neighbours": {"Ag": "6 Au (3 at 2.90 and 3 at 2.94 Å) and 6 Sn (3 at 3.20 and 3 at 3.36 Å)", "Au": "5 Sn at 2.74 to 2.97 Å and 2 Ag at 2.90 and 2.94 Å", "Sn": "5 Au at 2.74 to 2.97 Å and 2 Ag at 3.20 and 3.36 Å"}, "shortest_distances_of_other_pairs_Å": {"Au–Au": 3.47, "Sn–Sn": 3.62}, "lowest_mixture_of_other_formulas": [{"formula": "AuSn", "space_group": "P6_3/mmc", "share_of_atoms": 0.571, "formation_energy_eV_per_atom": -0.13, "structure_is_from": "the Materials Project"}, {"formula": "Au2Sn3", "space_group": "Pnma", "share_of_atoms": 0.238, "formation_energy_eV_per_atom": -0.115, "structure_is_from": "our own calculations"}, {"formula": "Ag3Au", "space_group": "Pm-3m", "share_of_atoms": 0.191, "formation_energy_eV_per_atom": -0.059, "structure_is_from": "the Materials Project"}], "energy_above_that_mixture_meV_per_atom": 59}, "notes_on_the_results": {"notes": ["No lower state came from starting with parallel spins."]}, "run_times": {"relaxation_and_ground_state": ["The learned potential PET-MAD, first guess at the structure, which DFT may not use (14 atoms): 11 s on 4 vCPUs (AMD EPYC).", "r²SCAN single point, 2 runs (14 atoms): 7 s (98 k-points, light settings) and 8 s (3×3×3 k-mesh, spin-polarised) on 4 vCPUs (AMD EPYC).", "r²SCAN single point, 3 runs (14 atoms): from 5 s (98 k-points, spin-polarised, light settings) to 10 s (324 k-points) on 16 vCPUs (AMD EPYC), summing to 20 s.", "r²SCAN relaxation, 2 runs (14 atoms, 5 steps): 9 s (5×5×5 k-mesh) and 17 s (324 k-points) on 16 vCPUs (AMD EPYC).", "r²SCAN single point with band energies (14 atoms, 162 k-points, bands at 112 k-points): 10 s on 16 vCPUs (AMD EPYC).", "r²SCAN single point with density of states (14 atoms, 4×4×4 k-mesh, 8×8×8 k-mesh for the density of states): 8 s on 16 vCPUs (AMD EPYC).", "r²SCAN+SOC single point with density of states (14 atoms, 4×4×4 k-mesh, 8×8×8 k-mesh for the density of states): 34 s on 16 vCPUs (AMD EPYC).", "Together these used 28 vCPU-minutes."]}}